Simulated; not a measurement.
{"formula": "Pt12Sn3Bi", "space_group": "P4/mmm", "property": "Bader charges", "method": {"name": "r²SCAN, with Bader's analysis of the density", "program": "our DFT code", "known_error": "In our tests on over 100 crystals, our DFT code's and VASP's mean charges of an element differed by 0.01 e in the median, and by about 0.3 e at most, in perchlorates, where our DFT code's match a calculation with all the electrons."}, "notes": ["A Bader charge is not an oxidation state: in a salt it's usually smaller, and in an alloy it also counts how the atoms share the space.", "Our own script averages the atoms' charges, and gives any maximum of the density on a bond between two like atoms of a non-metal or metalloid to those atoms.", "Electrons between the atoms, as in an electride, count as an atom's unless the density has a maximum there.", "The values leave out spin–orbit coupling."], "values": {"mean_charges_e": {"Pt": -0.4, "Sn": 1.25, "Bi": 1.04}, "mean_basin_volumes_Å3": {"Pt": 17.4, "Sn": 13.6, "Bi": 16.7}}, "structure": {"cell": {"a": 4.056, "c": 16.194}, "sites": [["Pt", "1a", 0, 0, 0], ["Pt", "1b", 0, 0, 0.5], ["Pt", "2g", 0, 0, 0.2471], ["Pt", "4i", 0, 0.5, 0.1235], ["Pt", "4i", 0, 0.5, 0.3679], ["Sn", "1c", 0.5, 0.5, 0], ["Sn", "2h", 0.5, 0.5, 0.245], ["Bi", "1d", 0.5, 0.5, 0.5]], "relaxed_in": "r²SCAN", "starting_structure": "a calculated one from the Alexandria database"}, "ground_state": {"method": "r²SCAN", "program": "our DFT code", "energy_above_hull_meV_per_atom": 49, "magnetic_order": "none"}, "run_times": {"this_property": ["Our DFT code, r²SCAN single point with Bader charges (16 atoms, 768 k-points): 31 s on 16 vCPUs (Intel Xeon)."]}}